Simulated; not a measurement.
{"series": "Pt(CH3)2(Cp)* → Pt(CH3)2* + (Cp)* (Cp is cyclopentadienyl, C5H5), on the clean faces of conductors", "what_changes": "the face", "about": "These values are gathered from the members' own records, and the series may have further members that aren't given here. A pair of members is compared in the methods that have both. The methods disagree on it if two put it in opposite orders, each by more than any stated margin, and it's otherwise too close to tell if one is within that margin. Signs are counted likewise. A percentage is null where the mean size is within the margin. Agreement between methods doesn't show that they're right.", "quantities": [{"quantity": "the reaction's energy, in eV", "methods_and_checks": ["Plane-wave PAW DFT. rev-vdW-DF2 made the structures and vibrations, from starts that learned potentials proposed, and r²SCAN+rVV10, optB88-vdW and RPBE are single points on those structures. optB88-vdW is close kin to rev-vdW-DF2, so their agreement shows little, and RPBE has no dispersion, so it binds large fragments too weakly. A star marks what is adsorbed. Each fragment is alone in its cell on a clean face, where a film that grows is crowded and rough. Energies are electronic, with no zero-point energy unless they say so. Against 9 binding energies of H, O and small molecules on Ru, Rh and Ir, derived from measurements, the mean absolute error was 0.33 eV (29% of the mean size) in rev-vdW-DF2, 0.49 (43%) in r²SCAN+rVV10, 0.33 (29%) in optB88-vdW and 0.29 (25%) in RPBE. In rev-vdW-DF2, all of them were too strong. RPBE's error is mostly that of NH₃ and two alkanes, which it binds too weakly or not at all. In rev-vdW-DF2, 7 differences between them of over 0.2 eV (0.61 on average) were 25% off, and 100% had the right sign. So rev-vdW-DF2 missed our pass mark (0.2 eV and 25%, with differences under 50% off and 85% right in sign). Trends between faces are barely tested. No measured case had a halogen, a precursor or a large ligand, or was on Mo or a compound. In all 26 whole reactions that were checked against tabulated enthalpies (of metal halides, carbonyls and RuO₄), all four methods put the way from the gaseous precursor to the film too far uphill, by a mean 1.6 to 1.9 eV a molecule (47% to 57% of the mean size). Their spread doesn't show this error, and how it's shared among the steps is unknown."], "members": [{"member": "Pt(111)", "note": "Pt(CH3)2(Cp)* has a ring that lies on the slab, and holds its Pt by only one carbon, so it's well on the way to splitting.", "rev-vdW-DF2": -0.4, "r²SCAN+rVV10": -0.44, "optB88-vdW": -0.38, "RPBE": -0.53}, {"member": "PtSi(011)", "note": "Pt(CH3)2* has a pose 0.10 eV lower in rev-vdW-DF2 that counts as broken, though its Pt–C distance is only 2.73 Å, so its energy depends on where a bond is taken to end.", "rev-vdW-DF2": -0.56, "r²SCAN+rVV10": -0.66, "optB88-vdW": -0.49, "RPBE": -1.01}], "agreement": {"margin": 0.05, "all methods but RPBE": {"on_each_member's_sign": {"agree": 2, "disagree": 0}, "on_each_pair's_order": {"agree": 1, "disagree": 0}}, "all methods": {"on_each_member's_sign": {"agree": 2, "disagree": 0}, "on_each_pair's_order": {"agree": 1, "disagree": 0}}, "r²SCAN+rVV10 against rev-vdW-DF2": {"on_each_member's_sign": {"agree": 2, "disagree": 0}, "on_each_pair's_order": {"agree": 1, "disagree": 0}, "mean_difference": -0.07, "mean_absolute_difference_as_percent_of_the_mean_size": 14.6, "mean_absolute_difference_in_changes_between_members_as_percent_of_their_mean_size": 37.5}, "optB88-vdW against rev-vdW-DF2": {"on_each_member's_sign": {"agree": 2, "disagree": 0}, "on_each_pair's_order": {"agree": 1, "disagree": 0}, "mean_difference": 0.045, "mean_absolute_difference_as_percent_of_the_mean_size": 9.4, "mean_absolute_difference_in_changes_between_members_as_percent_of_their_mean_size": 31.3}, "RPBE against rev-vdW-DF2": {"on_each_member's_sign": {"agree": 2, "disagree": 0}, "on_each_pair's_order": {"agree": 1, "disagree": 0}, "mean_difference": -0.29, "mean_absolute_difference_as_percent_of_the_mean_size": 60.4, "mean_absolute_difference_in_changes_between_members_as_percent_of_their_mean_size": 200.0}}}, {"quantity": "the barrier, as the rise from the reactants to the highest of them, the top and the products, in eV", "methods_and_checks": ["Plane-wave PAW DFT. rev-vdW-DF2 made the structures and vibrations, from starts that learned potentials proposed, and r²SCAN+rVV10, optB88-vdW and RPBE are single points on those structures. optB88-vdW is close kin to rev-vdW-DF2, so their agreement shows little, and RPBE has no dispersion, so it binds large fragments too weakly. A star marks what is adsorbed. Each fragment is alone in its cell on a clean face, where a film that grows is crowded and rough. Energies are electronic, with no zero-point energy unless they say so. Against 15 barriers of small molecules on Ru, Rh, Ir and NiAl, derived from measurements (three are those of functionals that match molecular beams, one of them RPBE), the mean absolute error was 0.41 eV (46% of the mean size) in rev-vdW-DF2, 0.50 (55%) in r²SCAN+rVV10, 0.35 (39%) in optB88-vdW and 0.16 (18%) in RPBE. On average rev-vdW-DF2 put the 7 from the gas 0.56 eV (77%) too low, the 5 splittings on the surface 0.29 eV (31%) too low and the 3 recombinations 0.28 eV (22%) too high. In rev-vdW-DF2, 29 differences between them of over 0.2 eV (0.87 on average) were 58% off, and 86% had the right sign. So rev-vdW-DF2 missed our pass mark (0.2 eV and 25%, with differences under 50% off and 85% right in sign). RPBE met it. Trends between faces are barely tested. No measured case had a halogen, a precursor or a large ligand, or was on Mo or a silicide. In all 26 whole reactions that were checked against tabulated enthalpies (of metal halides, carbonyls and RuO₄), all four methods put the way from the gaseous precursor to the film too far uphill, by a mean 1.6 to 1.9 eV a molecule (47% to 57% of the mean size). Their spread doesn't show this error, and how it's shared among the steps is unknown."], "members": [{"member": "Pt(111)", "note": "Pt(CH3)2(Cp)* has a ring that lies on the slab, and holds its Pt by only one carbon, so it's well on the way to splitting.", "rev-vdW-DF2": 0.41, "r²SCAN+rVV10": 0.49, "optB88-vdW": 0.33, "RPBE": 0.35}, {"member": "PtSi(011)", "note": "Pt(CH3)2* has a pose 0.10 eV lower in rev-vdW-DF2 that counts as broken, though its Pt–C distance is only 2.73 Å, so its energy depends on where a bond is taken to end. ", "rev-vdW-DF2": 0.25, "r²SCAN+rVV10": 0.24, "optB88-vdW": 0.28, "RPBE": 0.26}], "agreement": {"margin": 0.05, "all methods but RPBE": {"on_each_member's_sign": {"agree": 2, "disagree": 0}, "on_each_pair's_order": {"agree": 0, "disagree": 0, "too_close_to_tell": 1}}, "all methods": {"on_each_member's_sign": {"agree": 2, "disagree": 0}, "on_each_pair's_order": {"agree": 0, "disagree": 0, "too_close_to_tell": 1}}, "r²SCAN+rVV10 against rev-vdW-DF2": {"on_each_member's_sign": {"agree": 2, "disagree": 0}, "on_each_pair's_order": {"agree": 1, "disagree": 0}, "mean_difference": 0.035, "mean_absolute_difference_as_percent_of_the_mean_size": 13.6, "mean_absolute_difference_in_changes_between_members_as_percent_of_their_mean_size": 56.3}, "optB88-vdW against rev-vdW-DF2": {"on_each_member's_sign": {"agree": 2, "disagree": 0}, "on_each_pair's_order": {"agree": 0, "disagree": 0, "too_close_to_tell": 1}, "mean_difference": -0.025, "mean_absolute_difference_as_percent_of_the_mean_size": 16.7, "mean_absolute_difference_in_changes_between_members_as_percent_of_their_mean_size": 68.8}, "RPBE against rev-vdW-DF2": {"on_each_member's_sign": {"agree": 2, "disagree": 0}, "on_each_pair's_order": {"agree": 1, "disagree": 0}, "mean_difference": -0.025, "mean_absolute_difference_as_percent_of_the_mean_size": 10.6, "mean_absolute_difference_in_changes_between_members_as_percent_of_their_mean_size": 43.8}}}]}